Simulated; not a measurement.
{"formula": "CrC6O6", "space_group": "Pnma", "property": "relaxed structure and ground state", "method": {"name": "r²SCANh", "program": "dft", "in_general": "The crystal is relaxed with density functional theory in a plane-wave PAW code, using r²SCANh, a hybrid of r²SCAN with a tenth of exact exchange, with spin. DFT starts from a learned potential's guess (PET-MAD or PET-OMat) where that lies near the starting structure, and from the starting structure too where the guess goes far. A few collinear magnetic orders are tried wherever a moment survives, and the relaxation keeps the starting symmetry unless such an order lowers it. All this is at 0 K, for perfectly ordered crystals, without zero-point energy, spin–orbit coupling, a Hubbard U or long-range dispersion forces. Here r²SCAN relaxes each crystal first and searches its magnetic orders. r²SCANh then relaxes it again on a coarser k-mesh, and its energy is corrected to the usual mesh by the change that r²SCAN shows between the two. That leaves an error of about 2 meV per atom in an insulator, and up to 20 in a metal. Where both functionals give a crystal no moments and a gap of over 0.15 eV, and r²SCAN shows that the coarser mesh displaces its structure, that is corrected in the same way."}, "values": {"volume_Å3_per_atom": 15.51, "density_g_per_cm3": 1.81, "formation_energy_eV_per_atom": -0.734, "band_gap_eV": 4.63, "least_direct_gap_eV": 4.63, "magnetic_order": "none"}, "structure": {"cell": {"a": 11.631, "b": 11.028, "c": 6.288}, "sites": [["Cr", "4c", 0.1292, 0.25, 0.0557], ["C", "4c", 0.0422, 0.25, 0.8014], ["C", "4c", 0.2176, 0.25, 0.308], ["C", "8d", 0.0315, 0.1295, 0.1703], ["C", "8d", 0.2248, 0.1272, 0.9401], ["O", "4c", 0.2708, 0.25, 0.4602], ["O", "4c", 0.4909, 0.25, 0.8526], ["O", "8d", 0.0285, 0.5576, 0.7621], ["O", "8d", 0.2193, 0.5527, 0.3701]], "relaxed_in": "r²SCANh", "starting_structure": "a calculated one from the Materials Project", "before_relaxation": {"space_group": "Pnma", "cell": {"a": 11.506, "b": 10.864, "c": 6.204}, "sites": [["Cr", "4c", 0.1278, 0.25, 0.0609], ["C", "4c", 0.0393, 0.25, 0.804], ["C", "4c", 0.2177, 0.25, 0.3158], ["C", "8d", 0.0295, 0.1273, 0.1773], ["C", "8d", 0.224, 0.1256, 0.9426], ["O", "4c", 0.2726, 0.25, 0.4712], ["O", "4c", 0.4864, 0.25, 0.8535], ["O", "8d", 0.0311, 0.5528, 0.7538], ["O", "8d", 0.2192, 0.5491, 0.3697]]}}, "notes_on_the_results": {"notes": ["Relaxed CrC₆O₆: space group Pnma, 52 atoms in the primitive cell, 15.51 Å³ per atom, 1.81 g/cm³", "Neighbours: Cr has 6 C (4 at 1.89 and 2 at 1.90 Å) [CrC₆ octahedron]. C1, C2, C3 and C4 have 1 O at 1.14 Å and 1 Cr at 1.89 to 1.90 Å (O–C–Cr 179 to 180°). O1, O2, O3 and O4 have 1 C at 1.14 Å.", "The strongest bonds, judged by their lengths, form separate CrC₆O₆ groups, and the shortest contact between those is C–O at 3.22 Å.", "DFT ends in this structure both from the starting structure and from a learned potential's guess. Those two relaxations were in r²SCAN, from whose result r²SCANh went on.", "Formation energy: −0.734 eV per atom, from antiferromagnetic bcc Cr (space group Im-3m), graphite (space group P6_3/mmc) and O₂ molecules.", "Magnetism: no moments. No lower state with moments came from a search in r²SCAN, or from a start with high spins in r²SCANh.", "r²SCAN had relaxed the crystal to 15.49 Å³ per atom.", "Band gap (r²SCANh): 4.63 eV, direct, at Γ. On this structure r²SCAN's gap is 3.91 eV, and direct."]}, "run_times": {"this_calculation": ["The learned potential PET-OMat, first guess at the structure, which DFT may not use (52 atoms): 15 s on 4 vCPUs (AMD EPYC).", "r²SCAN single point, 3 runs (52 atoms): from 11 s (54 k-points) to 17 s (16 k-points, spin-polarised) on 16 vCPUs (AMD EPYC), summing to 45 s.", "r²SCAN single point (52 atoms, 4 k-points): 13 s on 4 vCPUs (Intel Xeon).", "r²SCAN relaxation, 4 runs (52 atoms): from 11 s (12 k-points, 2 steps) to 23 s (12 k-points, 8 steps) on 16 vCPUs (AMD EPYC), summing to 64 s.", "r²SCANh single point, 2 runs (52 atoms, 4 k-points): 34 s and 61 s (spin-polarised) on 16 vCPUs (Intel Xeon).", "r²SCANh single point (52 atoms, 12 k-points): 23 s on 32 vCPUs (AMD EPYC).", "PBEsol+U single point (52 atoms, 4 k-points, spin-polarised): 18 s on 4 vCPUs (Intel Xeon).", "r²SCANh single point (52 atoms, 4 k-points, spin-polarised): 3.4 min on 16 vCPUs (AMD EPYC).", "r²SCANh relaxation (52 atoms, 4 k-points, 6 steps): 2.9 min on 16 vCPUs (Intel Xeon).", "r²SCAN single point with band energies, 2 runs (52 atoms, 12 k-points): 11 s (bands at 12 k-points) and 67 s (bands at 48 k-points) on 16 vCPUs.", "Together these used 3.2 vCPU-hours."]}}